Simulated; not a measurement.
{"formula": "NaCoCl3", "space_group": "C2/c", "property": "relaxed structure and formation energy", "method": {"name": "r²SCAN+U+rVV10 (U = 2.3 eV on Co)", "program": "dft", "known_error": "On oxides and halides with a U in our tests, it missed measured formation enthalpies by 0.03 eV per atom and volumes by 2% on average. Its competing phases and elements may have used any of our builds. Put on one zero, their energies agreed within 0.13 meV per atom in nine of ten, but about one magnetic run in fifty ended in another state."}, "notes": ["A learned potential took the relaxation's first steps, and DFT finished it. No distortion of lower symmetry was looked for, except any that an order of spins or orbitals brings, so the crystal may be unstable against one.", "The hull is built from a list of measured and predicted phases of these elements, in the same method. Most of those were relaxed by a learned potential and then loosely by DFT, which in a few left the potential's cell as it was.", "The energies of the metals with a U, and of O₂, F₂ and Cl₂, each have a shift that is fitted to measured formation enthalpies.", "A label such as Na1 counts that element's sites, in the structure's order.", "The formation energy is relative to bcc Na, Co's fitted energy and Cl₂'s fitted energy.", "In our tests on five chlorides and bromides, the gap in r²SCAN with a U was up to 1.5 eV too narrow.", "r²SCAN+U+rVV10 can choose the wrong magnetic order, or give one to a crystal that really has none."], "caution": "Some of these results are doubtful; see the notes after them.", "structure": {"cell": {"a": 13.935, "b": 11.826, "c": 6.768, "beta": 115.99}, "sites": [["Na", "4e", 0, 0.1012, 0.25], ["Na", "4e", 0, 0.7513, 0.25], ["Co", "8f", 0.2012, 0.4193, 0.1448], ["Cl", "8f", 0.1185, 0.0774, 0.6926], ["Cl", "8f", 0.1302, 0.2569, 0.1903], ["Cl", "8f", 0.1373, 0.4292, 0.7649]], "relaxed_in": "r²SCAN+U+rVV10 (U = 2.3 eV on Co)", "before_relaxation": {"source": "a calculated one from the Alexandria database", "space_group": "C2/c", "cell": {"a": 13.929, "b": 12.216, "c": 7.031, "beta": 114.47}, "sites": [["Na", "4e", 0, 0.0984, 0.25], ["Na", "4e", 0, 0.7401, 0.25], ["Co", "8f", 0.2062, 0.4189, 0.1739], ["Cl", "8f", 0.1162, 0.0842, 0.6811], ["Cl", "8f", 0.1273, 0.2601, 0.1754], ["Cl", "8f", 0.1478, 0.4457, 0.8191]]}}, "values": {"formation_energy_eV_per_atom": -1.406, "energy_above_hull_meV_per_atom": 66, "band_gap_eV": 3.49, "gap_is_direct": false, "least_direct_gap_eV": 3.52, "density_g_per_cm3": 2.49, "volume_Å3_per_atom": 25.06, "magnetic_order": "antiferromagnetic", "kind_of_order_is_decided_in_this_method": true, "net_moment_μB_per_formula_unit": 0.0, "dimensions_of_bonding": 3, "is_polar": false, "nearest_neighbours_Å": {"Co–Cl": 2.24, "Na–Cl": 2.73}, "neighbours": {"Na1": "6 Cl (2 at 2.73, 2 at 2.74 and 2 at 2.81 Å) [NaCl₆ octahedron, angles 83 to 96°]", "Na2": "6 Cl (2 at 2.73, 2 at 2.75 and 2 at 2.84 Å) [NaCl₆ octahedron, angles 80 to 97°]", "Co": "4 Cl at 2.24 to 2.33 Å [CoCl₄ tetrahedron, angles 102 to 114°]", "Cl1": "1 Co at 2.26 Å and 3 Na (1 at 2.73, 1 at 2.75 and 1 at 2.81 Å)", "Cl2": "1 Co at 2.24 Å and 2 Na at 2.73 and 2.74 Å", "Cl3": "2 Co at 2.30 and 2.33 Å (114° apart) and 1 Na at 2.84 Å"}, "shortest_distances_of_other_pairs_Å": {"Na–Co": 3.54, "Na–Na": 3.81, "Co–Co": 3.88}, "lowest_mixture_of_other_formulas": [{"formula": "CoCl2", "space_group": "R-3m", "share_of_atoms": 0.6, "formation_energy_eV_per_atom": -1.06, "structure_is_from": "the Materials Project"}, {"formula": "NaCl", "space_group": "Fm-3m", "share_of_atoms": 0.4, "formation_energy_eV_per_atom": -2.091, "structure_is_from": "the Materials Project"}], "energy_above_that_mixture_meV_per_atom": 66}, "notes_on_the_results": {"notes": ["Through its 6 Cl, Na1 shares edges with 5 Na, and corners with 6 Co. Through its 6 Cl, Na2 shares edges with 3 Na and 2 Co, and corners with 4 Co. Through its 4 Cl, Co shares an edge with 1 Na, and corners with 5 Na and 2 Co (Co–Cl–Co 114°).", "Another structure of this formula, one built by analogy in space group R-3, lies 38 meV per atom below the crystal. That structure has a formation energy of −1.445 eV per atom and 21.5 Å³ per atom, and is listed with 10 atoms in its primitive cell. On its own mesh of k-points, that structure's gap is 3.3 eV in r²SCAN+U+rVV10 (a full calculation may find another magnetic order, and a gap that differs by about 1 eV).", "Occupations of the d shells' natural orbitals, out of 1 for each spin, with U = 2.3 eV on Co: Co, majority 1.00 × 4, 0.99 and minority 0.99 × 2, 0.11 × 2, 0.09.", "The electrons with a U may settle in several states, and this is the lowest that a search found in this cell.", "The band gap is indirect, from the zone-boundary point k = (0, 0, 0.5) to the zone-boundary point k = (1, 0, −0.5). The least direct gap lies at the zone-boundary point k = (0, 0, 0.5). Here k is in the reciprocal axes of the conventional cell."]}, "run_times": {"relaxation_and_ground_state": ["The learned potential PET-OMat, first guess at the structure, which DFT may not use (20 atoms): 6 s on 4 vCPUs (AMD EPYC).", "r²SCAN+U+rVV10 single point, 16 runs (spin-polarised): from 6 s (20 atoms, 24 k-points, light settings) to 81 s (20 atoms, 90 k-points) on 16 vCPUs, summing to 6.0 min.", "r²SCAN+U+rVV10 single point, 3 runs (20 atoms, light settings): from 17 s to 52 s (both of those: 12 k-points, spin-polarised) on 4 vCPUs (Intel Xeon), summing to 1.8 min.", "r²SCAN+U+rVV10 search for the lowest filling of the orbitals, 2 runs (20 atoms, 9 k-points, spin-polarised, light settings): 2.7 to 4.5 min each on 4 vCPUs (Intel Xeon).", "r²SCAN+U+rVV10 relaxation (20 atoms, 18 k-points, spin-polarised, 6 steps): 13 s on 16 vCPUs (AMD EPYC).", "r²SCAN+U+rVV10 single point with band energies, 2 runs (20 atoms, 90 k-points, spin-polarised): 65 s (bands at 31 k-points) and 92 s (bands at 66 k-points) on 16 vCPUs (Intel Xeon).", "Together these used 3.0 vCPU-hours."]}}